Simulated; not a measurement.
{"formula": "La2Mn2O3Se2", "space_group": "I4/mmm", "property": "band gap and magnetic moments under pressure", "method": {"name": "r²SCAN, from cells of slightly less and more volume with the shape and atoms relaxed, at 0 K", "program": "dft", "known_error": "In our tests of r²SCAN on nine mostly stiff crystals without moments, the gap's dE/d ln V was on average 1.0 eV from the measured one and its dE/dP 7 meV per GPa, though a soft crystal's error per GPa can be many times that, and those tests say nothing of a magnet's slopes."}, "notes": ["The remaining notes are on the crystal's structure and ground state.", "r²SCAN can choose the wrong magnetic order, or give one to a crystal that really has none."], "caution": "The crystal's structure or ground state is in some doubt; see the notes after the results.", "structure": {"cell": {"a": 4.11, "c": 19.154}, "sites": [["La", "4e", 0, 0, 0.1867], ["Mn", "4c", 0, 0.5, 0], ["O", "2a", 0, 0, 0], ["O", "4d", 0, 0.5, 0.25], ["Se", "4e", 0, 0, 0.401]], "relaxed_in": "r²SCAN", "starting_structure": "a calculated one from the Materials Project"}, "values": {"gap_slope_with_pressure_meV_per_GPa": -48.7, "gap_slope_with_log_volume_eV": 3.76, "least_direct_gap_slope_with_log_volume_eV": 2.9, "log_moment_slope_with_log_volume": 0.15, "hydrostatic_bulk_modulus_GPa": 77.2}, "ground_state": {"method": "r²SCAN", "program": "dft", "energy_above_hull_meV_per_atom": 0, "band_gap_eV": 1.31, "magnetic_order": "antiferromagnetic"}, "notes_on_the_results": {"notes": ["With 2% less and more volume (steps of 0.02 in ln V), and the shape and atoms relaxed, in the same magnetic order, the pressure changes by +1.60 and −1.49 GPa, which is a bulk modulus of 77.2 GPa. Each 1% of volume changes a by 0.18% and c by 0.64%.", "The r²SCAN gap changes by −77 meV when squeezed and by +74 meV when stretched, so dE/d ln V is 3.76 eV and dE/dP is −48.7 meV per GPa.", "The least direct gap changes by −59 meV when squeezed and by +57 meV when stretched, so its dE/d ln V is 2.90 eV and its dE/dP is −37.5 meV per GPa.", "The integral of the spin density's size, which is 1.04 μB per atom, changes by −0.30% when squeezed and by +0.29% when stretched, so d ln m/d ln V is 0.15.", "The remaining notes are on the crystal's structure and ground state.", "Without a U, the gap in r²SCAN of a compound with moments on an open d shell can be several times too narrow."]}, "run_times": {"this_property": ["r²SCAN relaxation in a fixed cell, 5 runs (9 atoms, 243 k-points, spin-polarised): from 10 s (2 steps) to 16 s (4 steps) on 16 vCPUs (AMD EPYC), summing to 64 s.", "r²SCAN single point with band energies, 3 runs (9 atoms, 243 k-points, spin-polarised): from 10 s (bands at 64 k-points) to 12 s (bands at 45 k-points) on 16 vCPUs (AMD EPYC), summing to 32 s.", "Together these used 26 vCPU-minutes."]}}